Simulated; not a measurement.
{"defect": "one of the stack's own C–C bonds", "passivant": "H and OH", "place": "1.1 Å into the 4H-SiC from interface 1, the Si face, (0001), of 4H-SiC under SiO₂", "stack": "SiO₂ on the polar faces of 4H-SiC (model 4)", "series": ["the passivants of one bond (at C155–C169, one of the stack's own C–C bonds) in a stack of SiO₂ on the polar faces of 4H-SiC (model 4), by the passivant"], "model": "The clean cell has 280 atoms and is 11.1 × 11.1 Å in the plane. It repeats 15 Å of 4H-SiC and 11 Å of amorphous SiO₂, with no vacuum. In the plane the 4H-SiC has r²SCAN's lattice constant (a = 3.078 Å). The film is one small, fully bonded network of about 2.3 g/cm³, which stands in for the glass. Interface 1 has 11 Si–O bonds to the film, with one C adatom on a hollow between three Si (the H3 site) and one C atom on a Si site of the top plane. Interface 2 has six C–Si and three C–O bonds to the film. The cell is one of 48 networks that were annealed by switching bonds under a model of springs, with eight H atoms on chosen sorts of site. The learned potential PET-MAD relaxed the lowest, and r²SCAN chose among eight for a low energy, a clean gap, a small field in the channel and a usual density. The cell was aged until 47 anneals and pushes with PET-MAD proposed nothing that r²SCAN put 0.01 eV lower. r²SCAN then relaxed its atoms and its period. A real interface has many local structures, and this is only one.", "method": "Plane-wave PAW DFT in our DFT code, with waves that fade out about a cutoff of 510 eV and end at 561, the one k-point (¼, ¼, ¼) and 0.01 eV of Gaussian smearing. The meta-GGA r²SCAN and the screened hybrid HSE06 each relaxed all the atoms, at a fixed lattice. The learned potential PET-MAD, which knows no charge, relaxed 44 starts of the bare defect and 62 with the passivant, and proposed their forms. Rough neutral single points, and then the relaxed states' orbitals, suggested which charges could be stable with the Fermi level between about -1.6 and 4.7 eV on HSE06's scale below. No charge past ±4 was tried, nor past ±2 in a cell that differs from the clean one only by an O atom or an added H. r²SCAN relaxed the likeliest forms, and any that were built by rule, with the charge +2, +1, 0, −1 or −2 when bare and +2, +1, 0, −1 or −2 with the passivant. In each charge that the bare defect or the passivated one held, it also relaxed any new form among the lowest two that another learned potential found from those forms and 32 or more distortions. For the bare and the passivated defect that search had two rounds, whose starts and forms are counted together, repeats included. The second had more and other distortions, and handed up to twice as many forms to r²SCAN. HSE06 relaxed the lowest of them, and further starts. Each charge's lowest state was then solved again with a free spin and a search for lower electronic states. A charge counts only if it stays at the defect, and its periodic images are removed by this study's own solution of Komsa and Pasquarello's model for layered dielectrics. The single points are only of the charges that HSE06 holds. So small a cell can't show a shallow level. A layer's band edges are calculated apart, in the same functional on a k-mesh, and lined up by the potential at its inner atoms. They are the bulk material's, and lack a thin layer's confinement, though a monolayer's are those of the lone sheet. A crystal's have r²SCAN's shift from spin–orbit coupling, which nothing else has, and a glass's lie in the tails of its bands. No energy has vibrations or temperature.", "known_errors": "Against 10 measured activation energies of H₂'s reaction with dangling bonds and of the H's loss, with zero-point terms, HSE06 was 0.35 eV off on average (16% of their size). That missed our marks, but beat predicting no change between like cases. The others' mean misses were: HISS 0.36 eV (17%), r²SCAN 0.39 eV (18%). At the Si and Ge of a channel, its barriers counted from H₂ in the gas were on average 0.33 eV too low (21%), and its energies to free an H atom 0.48 eV too high (18%). Some of the measured barriers count from H₂ dissolved in the oxide, which could move that first error by 0.1 eV (6%) either way. Those are all in Si, SiGe, SiC or SiO₂, and no other material's, passivant's or step's energy was checked. r²SCAN's anharmonic X–H stretches were on average 2.6% from 12 measured ones, some of them on free surfaces. That failed our check, as it did no better between like cases than predicting no change. Against 10 measured levels of dangling bonds at Si and SiC under SiO₂, HSE06 was 0.58 eV off on average (28% of the gap). That failed our check, as it did no better between like cases than predicting no change. On Si its +1/0 levels were on average 0.31 eV too low (28%), and its 0/−1 levels 0.13 eV too high (12%). On SiC those of a C adatom over a second-layer C, which may not be the measured centre, were 2.01 eV too high (62%). On the hollow site, which was tried afterwards, its +1/0 level was 0.43 eV too low (13%), and its 0/−1 level 0.92 eV too high (28%). Against 46 measured levels of main-group defects in bulk crystals, placed in the middle of such stacks' channels, HSE06 gave a value for 43, and was 0.13 eV off on average (7% of the gap). That missed our marks, but beat predicting no change between like cases. Against 24 measured levels of transition metals placed likewise, HSE06 was 0.18 eV off on average (13% of the gap). That passed our check. Against 9 measured levels in insulators, which are less surely assigned, HSE06 gave a value for 7, and was 0.54 eV off on average (8% of the insulator's calculated gap), mostly too low. That missed our marks, but beat predicting no change between like cases. Against 36 measured valence offsets at insulators, HSE06 was 0.73 eV off on average (36% of their size), mostly too low. That missed our marks, but beat predicting no change between like cases. HSE06's isotropic hyperfine couplings were a median of 22% from 9 measured ones. That missed our marks, but beat predicting no change between like cases. This stack's HSE06 barrier for holes from 4H-SiC into amorphous SiO₂, at its (0001) face, is 0.30 eV (11%) under the median of 4 laboratories' measurements, which span 1.1 eV. This stack's HSE06 barrier for electrons from the valence edge of 4H-SiC into amorphous SiO₂, at its (0001) face, is 1.05 eV (18%) under one laboratory's measurement. A 4×4 k-mesh moved r²SCAN's formation energies of seven defects by up to 0.03 eV (about 1%) in a stack on Si that is 12 Å wide, and a Si vacancy's by 0.18 eV (about 5%) in one of 11 Å. The search for forms had one round unless the method says two, and it can miss a lower one, above all in a glass. After one round, a harder search put some charge over 0.1 eV lower in r²SCAN in 18 of 70 random defects, by 0.55 eV on average (19% of those formation energies) and up to 1.3. After two, a third round did so in 8 of 50 others, by 0.47 eV on average (23% of those formation energies) and up to 1.0. A state with fewer than two unpaired electrons had our DFT code's light search for lower electronic states, and its standard one lowered none of 180 such states. In 139 defects, VASP's r²SCAN levels on the same structures differed by 0.02 eV on average (0.8% of the first layer's HSE06 gap). In 73 cases drawn at random, a wider search from another seed found a passivated form over 0.1 eV lower in r²SCAN for 21, by up to 3.44 eV (74% of its binding energy). In 69 cases, VASP's r²SCAN binding energy on the same structures differed by 0.03 eV on average (0.5%).", "notes": ["In each charge the search preferred forms in which each group stays whole. One with other bonds can be lower.", "In HSE06's charge −1 the passivant has left the defect's own atoms, and bonds to C153 and Si214.", "In HSE06's charge +2, −1 and −2 the named bond is still whole, and another has broken.", "Bare: In HSE06's charge +2 and +1 one of the stack's own H atoms has left its bond (C169–H183), which makes another defect. Its energy and levels include that reaction.", "Bare: At a level outside the gap of 4H-SiC, one of the two charges would in time give its carrier to those bands. It stays at the defect here, since this thin cell's gap is wider or its own atoms hold it.", "With the passivant: In r²SCAN charge +2 lies 0.63 eV lower, by its relaxation alone, once the defect has moved to a site nearby, which isn't counted here.", "With the passivant: In charge 0 the atoms ended in different forms in HSE06 and r²SCAN, so part of their difference is one of structure.", "With the passivant: In HSE06's charge +2 and +1 one of the stack's own H atoms has left its bond (C169–H183), which makes another defect. Its energy and levels include that reaction.", "With the passivant: In charge +1 it lies 0.1 Å into the amorphous SiO₂ from interface 1, the Si face, (0001), of 4H-SiC under SiO₂.", "With the passivant: In charge −1 it lies 0.3 Å into the amorphous SiO₂ from interface 1, the Si face, (0001), of 4H-SiC under SiO₂.", "With the passivant: In charge −2 it lies 0.5 Å into the amorphous SiO₂ from interface 1, the Si face, (0001), of 4H-SiC under SiO₂."], "conventions": "Edges, levels and orbitals count from each functional's own valence edge of 4H-SiC, where that layer comes nearest to the bare defect. A built-in field makes that edge vary with depth, which moves any energy that changes the charge. A binding energy is what it takes to remove the passivant, and a reaction energy is negative where passivation gives energy off. An energy at an edge or at mid-gap has the Fermi level there in 4H-SiC, and each defect in its lowest held charge. Atoms keep their numbers in the clean stack, added ones follow those, and z runs across the layers. Each near atom is at its periodic image nearest the defect, so a bond may cross the cell's edge. An IAO charge is an atom's charge in our DFT code's intrinsic atomic orbitals.", "band_edges_eV": {"HSE06": {"4H-SiC": {"valence": 0.0, "conduction": 3.13}, "amorphous SiO₂": {"valence": -2.52, "conduction": 4.95}}, "HISS": {"4H-SiC": {"valence": 0.0, "conduction": 3.67}, "amorphous SiO₂": {"valence": -2.87, "conduction": 5.67}}, "TASK": {"4H-SiC": {"valence": 0.0, "conduction": 2.96}, "amorphous SiO₂": {"valence": -2.3, "conduction": 6.19}}, "r²SCAN": {"4H-SiC": {"valence": 0.0, "conduction": 2.6}, "amorphous SiO₂": {"valence": -2.1, "conduction": 4.26}}, "G₀W₀ from HSE06, in the bulk crystal, on HSE06's scale, with no like correction to the defect's levels": {"known_error": "G₀W₀'s edges aren't shown to be better than the hybrids'. It has no vertex terms or vibrations, its gap of Si is 1.41 eV, or 26% over the 1.12 measured at room temperature, and a start from r²SCAN made seven crystals' gaps 6 to 15% narrower.", "4H-SiC": {"valence": -0.68, "conduction": 3.01}}}, "binding_energy_eV": {"against a free H atom and a free OH radical": {"with both in charge +2": {"HSE06": 4.71, "HISS": 5.03, "r²SCAN": 5.01}, "with both in charge +1": {"HSE06": 4.86, "HISS": 5.02, "r²SCAN": 5.14}, "with both in charge 0": {"HSE06": 2.98, "HISS": 3.21, "r²SCAN": 3.13}, "with both in charge −1": {"HSE06": 5.08, "HISS": 5.2, "r²SCAN": 5.37}, "with both in charge −2": {"HSE06": 6.1, "HISS": 6.27}, "at the valence edge": {"HSE06": 4.71, "HISS": 5.03, "r²SCAN": 4.39}, "at mid-gap": {"HSE06": 2.98, "HISS": 3.21, "r²SCAN": 3.13}, "at the conduction edge": {"HSE06": 4.31, "HISS": 4.75, "r²SCAN": 4.52}}}, "reaction_energy_at_mid-gap_eV": {"exchanging atoms with H₂ molecules and O₂ molecules": {"HSE06": -0.33, "HISS": -0.72, "r²SCAN": -0.34}, "from H₂O": {"HSE06": 2.29, "HISS": 2.04, "r²SCAN": 2.14}}, "effect on the gap of 4H-SiC": {"bare, it has a deep level in the gap; with the passivant, it has a deep level in the gap": ["HSE06", "HISS"], "bare, it is neutral across the gap; with the passivant, it has a deep level in the gap": ["TASK", "r²SCAN"]}, "lowest_held_charges_as_the_Fermi_level_rises_through_that_gap": {"bare": {"HSE06": ["+2", "0"], "HISS": ["+2", "0"], "TASK": ["0"], "r²SCAN": ["0"]}, "passivated": {"HSE06": ["+2", "+1", "0", "−1", "−2"], "HISS": ["+2", "0", "−1", "−2"], "TASK": ["+2", "+1", "0", "−1", "−2"], "r²SCAN": ["+2", "+1", "0", "−1", "−2"]}}, "charge_transition_levels_eV": {"bare": {"+2/+1, which are never the lowest together in HSE06": {"HSE06": 1.08, "HISS": 1.22, "TASK": 0.76, "r²SCAN": 0.67}, "+2/0": {"HSE06": 0.1, "HISS": 0.29, "TASK": -0.44, "r²SCAN": -0.31}, "+1/0, which are never the lowest together in HSE06": {"HSE06": -0.89, "HISS": -0.63, "TASK": -1.63, "r²SCAN": -1.29}, "0/−1, which are never the lowest together in HSE06": {"HSE06": 4.35, "HISS": 4.68, "TASK": 3.89, "r²SCAN": 3.75}, "0/−2": {"HSE06": 4.03, "HISS": 4.43, "TASK": 3.61}, "−1/−2, which are never the lowest together in HSE06": {"HSE06": 3.71, "HISS": 4.19, "TASK": 3.33}}, "passivated": {"+2/+1": {"HSE06": 0.93, "HISS": 1.24, "TASK": 0.66, "r²SCAN": 0.54}, "+1/0": {"HSE06": 0.99, "HISS": 1.18, "TASK": 0.69, "r²SCAN": 0.72}, "0/−1": {"HSE06": 2.26, "HISS": 2.69, "TASK": 1.28, "r²SCAN": 1.51}, "−1/−2": {"HSE06": 2.69, "HISS": 3.12, "TASK": 2.4, "r²SCAN": 2.31}}}, "agreement_of_the_functionals": {"spread_of_the_binding_energy_at_mid-gap": "0.23 eV, or 8% of HSE06's binding energy", "all_give_the_reaction_with_the_elements_one_sign": true}, "bare_at_mid-gap_in_HSE06": [{"charge": "0", "net_spin_moment_mu_B": 0, "atoms": [{"atom": "C155", "bonds_angstrom": {"C169": 1.641, "Si173": 1.91, "Si140": 1.923, "Si172": 1.94}, "bond_angles_degrees": [103.2, 105.0, 106.6, 109.7, 115.0, 116.3], "iao_charge": -0.79, "iao_charge_in_the_clean_stack": -0.79}, {"atom": "C169", "bonds_angstrom": {"H183": 1.092, "C152": 1.638, "C153": 1.638, "C155": 1.641}, "bond_angles_degrees": [105.1, 105.3, 105.5, 113.0, 113.3, 113.6], "iao_charge": -0.1, "iao_charge_in_the_clean_stack": -0.1}], "distances_across_the_defect_angstrom": {"C155–C169": 1.64}, "largest_move_of_a_host_atom_angstrom": {"within 5 Å": 0.0, "beyond": 0.01}, "included_correction_for_periodic_images_eV": 0.0}], "passivated_in_HSE06": [{"charge": "+2", "net_spin_moment_mu_B": 0, "atoms": [{"atom": "H281", "bonds_angstrom": {"C155": 1.098}, "iao_charge": 0.14}, {"atom": "O282", "bonds_angstrom": {"H283": 0.985, "C169": 1.303}, "bond_angles_degrees": [111.7], "iao_charge": -0.4}, {"atom": "H283", "bonds_angstrom": {"O282": 0.985}, "iao_charge": 0.4}, {"atom": "C155", "bonds_angstrom": {"H281": 1.098, "C169": 1.48, "Si173": 1.907, "Si140": 1.966}, "bond_angles_degrees": [99.6, 103.0, 104.3, 108.0, 117.6, 122.2], "iao_charge": -0.66, "iao_charge_in_the_clean_stack": -0.79}, {"atom": "C169", "bonds_angstrom": {"O282": 1.303, "C153": 1.433, "C155": 1.48}, "bond_angles_degrees": [112.0, 121.0, 126.6], "iao_charge": 0.38, "iao_charge_in_the_clean_stack": -0.1}, {"atom": "C152", "bonds_angstrom": {"H183": 1.066, "Si166": 1.836, "Si177": 1.844, "Si137": 1.892}, "bond_angles_degrees": [102.7, 105.5, 108.2, 109.2, 114.6, 115.8], "iao_charge": -1.03, "iao_charge_in_the_clean_stack": -0.79}, {"atom": "Si172", "bonds_angstrom": {"O234": 1.578, "C160": 1.795, "C154": 1.812}, "bond_angles_degrees": [110.2, 122.1, 124.9], "iao_charge": 1.38, "iao_charge_in_the_clean_stack": 1.27}, {"atom": "H183", "bonds_angstrom": {"C152": 1.066}, "iao_charge": 0.18, "iao_charge_in_the_clean_stack": 0.19}], "distances_across_the_defect_angstrom": {"C155–C169": 1.48}, "new_bonds_angstrom": {"C152–H183": 1.07, "C155–H281": 1.1, "C169–O282": 1.3, "O282–H283": 0.99}, "broken_bonds_angstrom": {"C152–C169": 2.79, "C155–Si172": 2.85, "C169–H183": 1.77}, "largest_move_of_a_host_atom_angstrom": {"within 5 Å": 1.54, "beyond": 0.1}, "localised_orbitals": [{"eV": 1.86, "spin": "both", "filling": 0.0, "share_on_the_near_atoms": 0.83, "largest_shares": {"C169": 0.29, "O282": 0.09, "C153": 0.07, "C155": 0.05}}], "included_correction_for_periodic_images_eV": 0.43}, {"charge": "+1", "net_spin_moment_mu_B": 1, "atoms": [{"atom": "H281", "bonds_angstrom": {"O282": 0.981}, "iao_charge": 0.43}, {"atom": "O282", "bonds_angstrom": {"H281": 0.981, "H283": 1.024, "C169": 1.484}, "bond_angles_degrees": [106.2, 111.6, 115.3], "iao_charge": -0.4}, {"atom": "H283", "bonds_angstrom": {"O282": 1.024}, "iao_charge": 0.41}, {"atom": "C155", "bonds_angstrom": {"H183": 1.11, "Si173": 1.831, "Si172": 1.848, "Si140": 1.884}, "bond_angles_degrees": [100.7, 106.1, 106.2, 110.3, 114.7, 117.0], "iao_charge": -1.04, "iao_charge_in_the_clean_stack": -0.79}, {"atom": "C169", "bonds_angstrom": {"O282": 1.484, "C152": 1.51, "C153": 1.512}, "bond_angles_degrees": [111.4, 111.7, 131.8], "iao_charge": 0.13, "iao_charge_in_the_clean_stack": -0.1}, {"atom": "H183", "bonds_angstrom": {"C155": 1.11}, "iao_charge": 0.18, "iao_charge_in_the_clean_stack": 0.19}], "distances_across_the_defect_angstrom": {"C155–C169": 2.68}, "new_bonds_angstrom": {"C155–H183": 1.11, "C169–O282": 1.48, "H281–O282": 0.98, "O282–H283": 1.02}, "broken_bonds_angstrom": {"C155–C169": 2.68, "C169–H183": 1.57}, "largest_move_of_a_host_atom_angstrom": {"within 5 Å": 1.59, "beyond": 0.04}, "hirshfeld_spins": {"C169": 0.44, "C155": 0.09}, "hyperfine_couplings_MHz": [{"atom": "C169", "isotope": "C-13", "isotropic": 156.4, "principal_values": [85.7, 86.9, 296.8]}, {"atom": "Si166", "isotope": "Si-29", "isotropic": -72.4, "principal_values": [-83.4, -67.5, -66.4]}, {"atom": "Si167", "isotope": "Si-29", "isotropic": -71.2, "principal_values": [-80.9, -66.9, -65.9]}, {"atom": "C155", "isotope": "C-13", "isotropic": 49.3, "principal_values": [36.4, 36.5, 74.9]}], "localised_orbitals": [{"eV": 0.23, "spin": "up", "filling": 1.0, "share_on_the_near_atoms": 0.78, "largest_shares": {"C169": 0.3, "C152": 0.09, "C153": 0.08, "C155": 0.07}}, {"eV": 2.46, "spin": "down", "filling": 0.0, "share_on_the_near_atoms": 0.8, "largest_shares": {"C169": 0.34, "H183": 0.08, "C155": 0.07, "C152": 0.06}}], "included_correction_for_periodic_images_eV": 0.12}, {"charge": "0", "net_spin_moment_mu_B": 0, "atoms": [{"atom": "H281", "bonds_angstrom": {"C155": 1.092}, "iao_charge": 0.23}, {"atom": "O282", "bonds_angstrom": {"H283": 0.961, "C169": 1.406}, "bond_angles_degrees": [110.6], "iao_charge": -0.57}, {"atom": "H283", "bonds_angstrom": {"O282": 0.961}, "iao_charge": 0.39}, {"atom": "C155", "bonds_angstrom": {"H281": 1.092, "Si173": 1.809, "Si172": 1.825, "Si140": 1.916}, "bond_angles_degrees": [89.3, 93.0, 110.0, 114.0, 122.7, 125.9], "iao_charge": -1.09, "iao_charge_in_the_clean_stack": -0.79}, {"atom": "C169", "bonds_angstrom": {"H183": 1.054, "O282": 1.406, "C152": 1.577, "C153": 1.579}, "bond_angles_degrees": [96.7, 97.1, 106.0, 109.5, 112.1, 130.1], "iao_charge": 0.06, "iao_charge_in_the_clean_stack": -0.1}], "distances_across_the_defect_angstrom": {"C155–C169": 2.71}, "new_bonds_angstrom": {"C155–H281": 1.09, "C169–O282": 1.41, "O282–H283": 0.96}, "broken_bonds_angstrom": {"C155–C169": 2.71}, "largest_move_of_a_host_atom_angstrom": {"within 5 Å": 1.71, "beyond": 0.08}, "localised_orbitals": [{"eV": -0.02, "spin": "both", "filling": 1.0, "share_on_the_near_atoms": 0.63, "largest_shares": {"C152": 0.1, "C155": 0.09, "H183": 0.07, "C169": 0.07}}], "included_correction_for_periodic_images_eV": 0.0, "near_atoms_angstrom": {"O282": [-0.5, -0.31, 0.7], "H281": [0.92, 0.25, -0.26], "C169": [-0.89, -0.39, -0.64], "H183": [-0.04, -0.16, -1.21], "H283": [-1.21, 0.06, 1.24], "C155": [1.67, 0.39, -1.04], "C153": [-1.77, 0.84, -1.09], "C152": [-0.98, -1.91, -1.07], "Si173": [1.83, 2.12, -0.53], "Si172": [2.75, -0.92, -0.39], "O233": [1.6, 2.2, 1.09], "O241": [-1.34, 2.6, 1.1], "Si140": [1.36, 0.29, -2.93], "O234": [2.88, -0.89, 1.24], "Si167": [-3.46, 0.47, -0.46], "O225": [-3.36, 0.17, 1.19], "Si138": [-1.71, 0.98, -2.99], "C124": [-0.37, -0.22, -3.56], "Si137": [-0.86, -1.95, -2.97], "Si166": [-2.62, -2.49, -0.55], "O249": [-0.93, 1.31, 3.46], "O264": [-2.79, -2.44, 1.1], "Si214": [-3.78, -1.32, 1.76], "C161": [3.5, 2.6, -1.15], "C160": [4.41, -0.44, -1.02]}}, {"charge": "−1", "net_spin_moment_mu_B": 1, "atoms": [{"atom": "H281", "bonds_angstrom": {"C153": 1.106}, "iao_charge": 0.2}, {"atom": "O282", "bonds_angstrom": {"H283": 0.956, "Si214": 1.733}, "bond_angles_degrees": [109.2], "iao_charge": -0.89}, {"atom": "H283", "bonds_angstrom": {"O282": 0.956}, "iao_charge": 0.38}, {"atom": "C155", "bonds_angstrom": {"C169": 1.536, "Si172": 1.91, "Si140": 1.925, "Si173": 1.929}, "bond_angles_degrees": [97.9, 101.8, 108.4, 111.0, 115.6, 122.0], "iao_charge": -0.79, "iao_charge_in_the_clean_stack": -0.79}, {"atom": "C169", "bonds_angstrom": {"H183": 1.087, "C152": 1.536, "C155": 1.536}, "bond_angles_degrees": [114.8, 114.9, 128.8], "iao_charge": -0.22, "iao_charge_in_the_clean_stack": -0.1}, {"atom": "C153", "bonds_angstrom": {"H281": 1.106, "Si170": 1.819, "Si167": 1.849, "Si138": 1.849}, "bond_angles_degrees": [102.2, 104.5, 107.2, 112.1, 113.8, 115.6], "iao_charge": -1.06, "iao_charge_in_the_clean_stack": -0.8}], "distances_across_the_defect_angstrom": {"C155–C169": 1.54}, "new_bonds_angstrom": {"C153–H281": 1.11, "Si214–O282": 1.73, "O282–H283": 0.96}, "broken_bonds_angstrom": {"C153–C169": 2.77}, "largest_move_of_a_host_atom_angstrom": {"within 5 Å": 0.72, "beyond": 0.13}, "hirshfeld_spins": {"C169": 0.48}, "hyperfine_couplings_MHz": [{"atom": "C169", "isotope": "C-13", "isotropic": 97.8, "principal_values": [30.7, 31.5, 231.1]}, {"atom": "Si177", "isotope": "Si-29", "isotropic": -66.3, "principal_values": [-75.5, -62.5, -60.9]}, {"atom": "H281", "isotope": "H-1", "isotropic": -40.9, "principal_values": [-68.1, -67.5, 12.9]}, {"atom": "Si172", "isotope": "Si-29", "isotropic": -58.9, "principal_values": [-67.5, -55.3, -53.8]}], "localised_orbitals": [{"eV": -0.43, "spin": "up", "filling": 1.0, "share_on_the_near_atoms": 0.35, "largest_shares": {"O282": 0.2, "C181": 0.04, "C156": 0.03, "O243": 0.03}}, {"eV": -0.42, "spin": "down", "filling": 1.0, "share_on_the_near_atoms": 0.4, "largest_shares": {"O282": 0.23, "O271": 0.04}}, {"eV": 1.54, "spin": "up", "filling": 1.0, "share_on_the_near_atoms": 0.8, "largest_shares": {"C169": 0.33, "C152": 0.08, "C155": 0.08, "H281": 0.06}}, {"eV": 3.74, "spin": "down", "filling": 0.0, "share_on_the_near_atoms": 0.44, "largest_shares": {"C169": 0.17, "H281": 0.04, "H183": 0.04, "C153": 0.03}}], "included_correction_for_periodic_images_eV": 0.14}, {"charge": "−2", "net_spin_moment_mu_B": 0, "atoms": [{"atom": "H281", "bonds_angstrom": {"C169": 1.084}, "iao_charge": 0.2}, {"atom": "O282", "bonds_angstrom": {"H283": 0.956, "Si214": 1.739}, "bond_angles_degrees": [108.9], "iao_charge": -0.89}, {"atom": "H283", "bonds_angstrom": {"O282": 0.956}, "iao_charge": 0.37}, {"atom": "C155", "bonds_angstrom": {"C169": 1.602, "Si172": 1.886, "Si173": 1.911, "Si140": 1.918}, "bond_angles_degrees": [99.7, 101.7, 109.7, 111.1, 116.7, 118.1], "iao_charge": -0.8, "iao_charge_in_the_clean_stack": -0.79}, {"atom": "C169", "bonds_angstrom": {"H281": 1.084, "H183": 1.094, "C152": 1.601, "C155": 1.602}, "bond_angles_degrees": [105.8, 106.8, 106.9, 106.9, 107.2, 122.2], "iao_charge": -0.3, "iao_charge_in_the_clean_stack": -0.1}, {"atom": "C153", "bonds_angstrom": {"Si170": 1.756, "Si138": 1.759, "Si167": 1.784}, "bond_angles_degrees": [114.4, 115.2, 118.7], "iao_charge": -1.27, "iao_charge_in_the_clean_stack": -0.8}], "distances_across_the_defect_angstrom": {"C155–C169": 1.6}, "new_bonds_angstrom": {"C169–H281": 1.08, "Si214–O282": 1.74, "O282–H283": 0.96}, "broken_bonds_angstrom": {"C153–C169": 2.82}, "largest_move_of_a_host_atom_angstrom": {"within 5 Å": 1.11, "beyond": 0.15}, "localised_orbitals": [{"eV": -0.16, "spin": "both", "filling": 1.0, "share_on_the_near_atoms": 0.34, "largest_shares": {"O282": 0.16, "C151": 0.04, "C121": 0.03}}, {"eV": 2.12, "spin": "both", "filling": 1.0, "share_on_the_near_atoms": 0.68, "largest_shares": {"C153": 0.46, "H281": 0.07}}], "included_correction_for_periodic_images_eV": 0.48}], "hydrogen's_vibrations_in_r²SCAN": {"charge": "0", "stretches_with_only_that_bond's_atoms_moving_per_cm": [{"bond": "C155–H281", "length_angstrom": 1.098, "with_H": {"harmonic": 2883, "anharmonic_fundamental": 2704}, "with_D": {"harmonic": 2117, "anharmonic_fundamental": 2020}}, {"bond": "O282–H283", "length_angstrom": 0.961, "with_H": {"harmonic": 3788, "anharmonic_fundamental": 3599}, "with_D": {"harmonic": 2758, "anharmonic_fundamental": 2657}}]}, "higher_forms_with_the_passivant": {"charge +2": {"HSE06": [{"eV_higher": 0.41, "net_spin_moment_mu_B": 0, "new_bonds_angstrom": {"C155–H281": 1.09, "H183–O282": 0.97, "O282–H283": 0.96}, "broken_bonds_angstrom": {"C155–C169": 2.72, "C169–H183": 3.0}}], "r²SCAN": [{"eV_higher": 0.09, "net_spin_moment_mu_B": 0, "new_bonds_angstrom": {"C155–H183": 1.1, "C155–H281": 1.09, "C169–O282": 1.32, "O282–H283": 0.98}, "broken_bonds_angstrom": {"Si140–C155": 2.56, "C155–C169": 2.68, "C169–H183": 2.11}}, {"eV_higher": 0.14, "net_spin_moment_mu_B": 0, "new_bonds_angstrom": {"C155–H183": 1.1, "C155–H281": 1.09, "C169–O282": 1.32, "O282–H283": 0.98}, "broken_bonds_angstrom": {"Si140–C155": 2.55, "C155–C169": 2.68, "C169–H183": 2.1}}, {"eV_higher": 0.19, "net_spin_moment_mu_B": 0, "new_bonds_angstrom": {"C155–H281": 1.09, "H183–O282": 0.97, "O282–H283": 0.97}, "broken_bonds_angstrom": {"C155–C169": 2.71, "C169–H183": 2.94}}, {"eV_higher": 0.26, "net_spin_moment_mu_B": 0, "new_bonds_angstrom": {"C155–H281": 1.08, "C169–O282": 1.52, "H183–O282": 1.0, "O282–H283": 1.0}, "broken_bonds_angstrom": {"C155–C169": 2.73, "C169–H183": 2.14}}, {"eV_higher": 0.32, "net_spin_moment_mu_B": 0, "new_bonds_angstrom": {"C155–H183": 1.09, "C169–O282": 1.59, "H281–O282": 0.99, "O282–H283": 1.01}, "broken_bonds_angstrom": {"C155–C169": 2.69, "C169–H183": 1.61}}]}, "charge +1": {"r²SCAN": [{"eV_higher": 0.07, "net_spin_moment_mu_B": 1, "new_bonds_angstrom": {"C155–H281": 1.11, "C169–O282": 1.55, "H183–O282": 0.99, "O282–H283": 1.0}, "broken_bonds_angstrom": {"C155–C169": 2.66, "C169–H183": 2.16}}, {"eV_higher": 0.31, "net_spin_moment_mu_B": 1, "new_bonds_angstrom": {"C153–H183": 1.08, "C169–H281": 1.12, "C169–O282": 1.29, "O282–H283": 0.99}, "broken_bonds_angstrom": {"C153–C169": 2.83, "C155–C169": 2.71, "C169–H183": 1.84}}, {"eV_higher": 0.59, "net_spin_moment_mu_B": 1, "new_bonds_angstrom": {"C155–H183": 1.42, "C155–H281": 1.12, "C169–O282": 1.38, "O282–H283": 0.97}, "broken_bonds_angstrom": {"C155–C169": 2.58}}, {"eV_higher": 0.62, "net_spin_moment_mu_B": 1, "new_bonds_angstrom": {"C152–H183": 1.08, "C155–H281": 1.15, "C169–O282": 1.36, "Si172–H281": 1.72, "O282–H283": 0.97}, "broken_bonds_angstrom": {"C152–C169": 2.76, "C155–Si172": 2.77, "C169–H183": 1.69}}, {"eV_higher": 0.67, "net_spin_moment_mu_B": 1, "new_bonds_angstrom": {"C152–H183": 1.08, "C155–H281": 1.08, "Si167–C169": 1.88, "C169–O282": 1.31, "O282–H283": 0.98}, "broken_bonds_angstrom": {"C152–C169": 2.97, "C153–Si167": 2.64, "C155–C169": 3.44, "C169–H183": 2.17}}]}, "charge 0": {"HSE06": [{"eV_higher": 0.3, "net_spin_moment_mu_B": 0, "new_bonds_angstrom": {"C155–H281": 1.09, "Si214–O282": 1.71, "O282–H283": 0.96}, "broken_bonds_angstrom": {"C155–C169": 2.71}}], "r²SCAN": [{"eV_higher": 0.08, "net_spin_moment_mu_B": 0, "new_bonds_angstrom": {"C155–H281": 1.06, "C169–O282": 1.42, "O282–H283": 0.97}, "broken_bonds_angstrom": {"C155–C169": 2.86}}, {"eV_higher": 0.13, "net_spin_moment_mu_B": 0, "new_bonds_angstrom": {"C153–H281": 1.1, "Si214–O282": 1.71, "O282–H283": 0.96}, "broken_bonds_angstrom": {"C153–C169": 2.73}}, {"eV_higher": 0.46, "net_spin_moment_mu_B": 0, "new_bonds_angstrom": {"C153–H183": 1.1, "C169–H281": 1.14, "C169–O282": 1.31, "O282–H283": 0.98}, "broken_bonds_angstrom": {"C153–C169": 2.74, "C155–C169": 2.64, "C169–H183": 1.68}}, {"eV_higher": 0.68, "net_spin_moment_mu_B": 0, "new_bonds_angstrom": {"C169–H281": 1.1, "C169–O282": 1.56, "H183–O282": 0.98, "O282–H283": 1.01}, "broken_bonds_angstrom": {"C155–C169": 2.68, "C169–H183": 2.11}}, {"eV_higher": 0.73, "net_spin_moment_mu_B": 0, "new_bonds_angstrom": {"C155–H281": 1.1, "Si172–H281": 1.74, "Si214–O282": 1.72, "O282–H283": 0.96}, "broken_bonds_angstrom": {"C155–Si172": 2.79}}]}, "charge −1": {"r²SCAN": [{"eV_higher": 0.04, "net_spin_moment_mu_B": 1, "new_bonds_angstrom": {"C153–H281": 1.11, "Si214–O282": 1.72, "O282–H283": 0.96}, "broken_bonds_angstrom": {"C153–C169": 2.76}}, {"eV_higher": 0.1, "net_spin_moment_mu_B": 1, "new_bonds_angstrom": {"C155–H281": 1.12, "Si214–O282": 1.72, "O282–H283": 0.96}, "broken_bonds_angstrom": {"C155–C169": 2.72}}, {"eV_higher": 1.23, "net_spin_moment_mu_B": 1, "new_bonds_angstrom": {"C153–H183": 1.09, "C169–H281": 1.08, "C169–O282": 1.37, "O282–H283": 0.97}, "broken_bonds_angstrom": {"C153–C169": 2.94, "C155–C169": 2.8, "C169–H183": 1.91}}, {"eV_higher": 1.81, "net_spin_moment_mu_B": 1, "new_bonds_angstrom": {"C152–H183": 1.08, "C155–H281": 1.08, "Si167–C169": 1.76, "C169–O282": 1.38, "O282–H283": 0.97}, "broken_bonds_angstrom": {"C152–C169": 2.92, "C153–Si167": 2.54, "C155–C169": 3.47, "C169–H183": 2.1}}]}, "charge −2": {"r²SCAN": [{"eV_higher": 0.07, "net_spin_moment_mu_B": 0, "new_bonds_angstrom": {"C169–H281": 1.08, "Si214–O282": 1.72, "O282–H283": 0.96}, "broken_bonds_angstrom": {"C153–C169": 2.82}}, {"eV_higher": 0.13, "net_spin_moment_mu_B": 0, "new_bonds_angstrom": {"C169–H281": 1.08, "Si214–O282": 1.73, "O282–H283": 0.96}, "broken_bonds_angstrom": {"C155–C169": 2.8}}, {"eV_higher": 1.87, "net_spin_moment_mu_B": 0, "new_bonds_angstrom": {"C153–H183": 1.09, "C169–Si177": 1.89, "C169–H281": 1.08, "C169–O282": 1.41, "O282–H283": 0.97}, "broken_bonds_angstrom": {"C153–C169": 3.3, "C155–C169": 2.86, "C169–H183": 2.27}}]}}, "run_times": ["r²SCAN relaxation in our DFT code, 21 runs (280 atoms): 35 to 249 s each on 16 vCPUs (AMD EPYC).", "search of the defect's forms with the learned potential PET-MAD, 4 runs (280 to 283 atoms): 317 to 764 s each on 16 vCPUs (AMD EPYC).", "r²SCAN single point with a search for lower states in our DFT code, 5 runs (280 atoms): 101 to 186 s each on 16 vCPUs (AMD EPYC).", "r²SCAN rough single points on the proposed forms in our DFT code, 10 runs (280 to 283 atoms): 44 to 229 s each on 16 vCPUs (AMD EPYC, Intel Xeon, Intel Xeon 6975P-C).", "relaxations with a learned potential, and not DFT, 16 runs (280 to 283 atoms): 7 to 18 s each on one shared H100.", "HSE06 relaxation in our DFT code, 4 runs (280 atoms): 175 to 605 s each on 16 vCPUs (AMD EPYC).", "HSE06 single point with a search for lower states in our DFT code, 6 runs (280 atoms): 29 to 34 s each on one H200.", "HSE06 relaxation in our DFT code (280 atoms): 17 s on one H200.", "HSE06 relaxation in our DFT code, 8 runs (280 to 283 atoms): 15 to 28 s each on one H100.", "HISS single point with a search for lower states in our DFT code, 6 runs (280 to 283 atoms): 45 to 63 s each on one H100.", "HISS single point with a search for lower states in our DFT code, 5 runs (280 atoms): 44 to 52 s each on one H200.", "TASK single point with a search for lower states in our DFT code, 6 runs (280 atoms): 90 to 256 s each on 16 vCPUs (AMD EPYC).", "r²SCAN relaxation in our DFT code, 62 runs (283 atoms): 11 to 37 s each on one H100.", "r²SCAN single point with a search for lower states in our DFT code, 8 runs (283 atoms): 10 to 18 s each on one H100.", "HSE06 single point with a search for lower states in our DFT code, 5 runs (283 atoms): 30 to 36 s each on one H100.", "TASK single point with a search for lower states in our DFT code, 5 runs (283 atoms): 11 to 16 s each on one H100.", "r²SCAN displacements of hydrogen in our DFT code (283 atoms): 297 s on 16 vCPUs (AMD EPYC)."]}